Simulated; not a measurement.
{"formula": "Sr2ZnP2", "space_group": "Cmc2_1", "property": "point defect", "of": {"defect": "Li on Sr's site", "site": ["Sr", "4a", 0, 0.0348, 0]}, "method": {"name": "r²SCAN+rVV10 supercell at one k-point, searched from several starting structures in PBEsol, corrected for its size, and set against HSE06's band edges", "program": "VASP 6.6.1, with our DFT code for the band edges and the permittivity, and pydefect 0.10.1 for the correction", "known_error": "Twenty-four acceptors' levels were 0.26 eV from measured ones on average, and mostly too deep; formation energies were 0.5 eV off for Schottky and Frenkel pairs, nearly all in halides, and a like calculation of neutral oxygen vacancies was 0.8 eV off."}, "notes": ["Charges from +1 to −1 were calculated, in a supercell of 50 atoms whose images lie 11.1 Å apart. There, at one mean-value k-point, away from Γ, VASP relaxed eleven defect structures with PBEsol, and then, with r²SCAN+rVV10, the best at each charge that the defect held. A relaxation stops, often at its first step in the second functional, once it is predicted to gain under 4 meV more in the first or 8 meV in the second, and that gain is counted. One that runs out of steps may have up to 50 meV left. The size correction (after Kumagai and Oba) uses a static permittivity of 14.3 to 18.2 by axis. Of two sites it is on the one that is lowest at a charge of −1, by 0.32 eV in PBEsol. Its other charges were started only there, and on another site its levels may differ.", "Only the nearest neighbours are listed, so longer bonds may be left out.", "The remaining notes are on the crystal's structure and ground state.", "The gap in r²SCAN+rVV10 is typically 20 to 30% too narrow, by our tests."], "structure": {"cell": {"a": 4.197, "b": 16.093, "c": 7.395}, "sites": [["Sr", "4a", 0, 0.0348, 0], ["Sr", "4a", 0, 0.2064, 0.3281], ["Zn", "4a", 0, 0.4054, 0.1412], ["P", "4a", 0, 0.165, 0.7215], ["P", "4a", 0, 0.4385, 0.7982]], "relaxed_in": "r²SCAN+rVV10", "starting_structure": "a calculated one from the Alexandria database"}, "values": {"host_band_gap_eV": 1.54, "stable_charges": [0, -1], "transition_levels": [{"charges": "0/-1", "above_valence_band_eV": 0.02, "below_conduction_band_eV": 1.52, "kind": "shallow acceptor"}], "formation_energy_with_fermi_level_at_valence_band_top_eV": {"+1": 1.81, "0": 1.38, "-1": 1.4}, "formation_energy_with_fermi_level_in_mid_gap_eV": 0.63, "growth_for_these_energies": {"favours_the_defect": "most", "chemical_potentials_from_elements_at_0_K_eV": {"Li": -0.97, "Sr": -1.94}, "in_equilibrium_with": ["solid SrZn₂P₂ from the Materials Project", "solid Li₄Sr₃P₄ (structure by analogy)", "solid Sr₂Zn₂P₃ (structure by analogy)"]}}, "ground_state": {"method": "r²SCAN+rVV10", "program": "our DFT code", "energy_above_hull_meV_per_atom": 0, "magnetic_order": "none"}, "notes_on_the_results": {"notes": ["Aligned by the mean electrostatic potential, HSE06's valence-band top lies 0.28 eV below r²SCAN+rVV10's, and its conduction-band bottom 0.13 eV above r²SCAN+rVV10's, whose gap is 1.13 eV with the supercell's settings. Unless it is said below, a deep level stays put while those edges move, so its depth changes by that edge's shift.", "The level (0/−1) is shallow: no deeper state of its hole was found by a search that began in PBEsol, and a hydrogen-like model with a calculated band mass of 0.43 free-electron masses binds it by roughly 0.021 eV. No positive state was found to be stable in the gap (though the crossing (+1/−1) lies only 0.21 eV inside the valence band).", "At a charge of −1, it has 3 P at 2.65 to 2.71 Å and 4 Zn at 3.01 to 3.17 Å, where Sr had 5 P at 2.94 to 3.07 Å and 4 Zn at 3.14 to 3.52 Å (of which 2 P are now 3.32 to 3.37 Å away), and lies 0.4 Å off the site.", "At a charge of +1 it or the atoms near it can rearrange, but the best such structure that was found misses being stable by 0.44 eV where it comes nearest: it has 5 P at 2.58 to 3.24 Å and 3 Zn at 2.63 to 3.31 Å, where Sr had 5 P at 2.94 to 3.07 Å and 4 Zn at 3.14 to 3.52 Å (of which 1 Zn is now 4.40 Å away), and lies 0.5 Å off the site, and 2 P atoms have moved 0.9 to 1.0 Å towards the defect's site, and two P have formed a bond of 2.40 Å.", "With the Fermi level less than 0.15 eV below the conduction-band bottom its energy is below zero, so it would form until it had pushed the Fermi level back."]}, "run_times": {"this_property": ["Our DFT code, r²SCAN single point, 2 runs (10 atoms): 15 s (160 k-points) and 18 s (48 k-points) on 4 vCPUs (AMD EPYC).", "Our DFT code, r²SCAN single point with band energies, 2 runs (10 atoms, 48 k-points): 11 s (bands at 8 k-points) and 24 s (bands at 66 k-points) on 4 vCPUs (AMD EPYC).", "Our DFT code, HSE06 single point (10 atoms, 80 k-points): 48 s on 16 vCPUs (AMD EPYC).", "Our DFT code, r²SCAN single point with band energies (10 atoms, 80 k-points, bands at 4 k-points): 19 s on 4 vCPUs (Intel Xeon).", "Our DFT code, r²SCAN DFPT Γ-point phonons, permittivity and Born charges with their ground state (10 atoms, 120 k-points, 540-point k-mesh for the density and further k-points of its own for the field's response): 68 s on 16 vCPUs (AMD EPYC).", "pydefect, finite-size charge corrections, 12 runs: 1 to 2 s each on 4 vCPUs, summing to 23 s.", "Its runs, timed or not, include those on the perfect crystal, and any on an element, but not those behind its hull of competing phases."]}}